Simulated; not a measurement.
{"fragment": "CH2C(CH)O", "formula": "C3H3O", "face": "Ru(0001)", "about": "Part of a network of reactions for the thermal atomic layer deposition of Ru on itself. The slab was cut from the crystal at rev-vdW-DF2's lattice (a = 2.711, c = 4.276 Å), and is 6.4 Å thick, with its lowest 50% of atoms held. In rev-vdW-DF2's tests of this slab with Cl, CO and an adatom, a finer k-mesh than the energies' moved an energy of adsorption by up to 0.01 eV (0.5%), a wider cell (where the site was the same) by 0.01 eV (0.6%), and more held layers by 0.07 eV (3.3%), where the percentages are of those energies' mean size.", "method": "Plane-wave PAW DFT. rev-vdW-DF2 made the structures and vibrations, from starts that learned potentials proposed, and r²SCAN+rVV10, optB88-vdW and RPBE are single points on those structures. optB88-vdW is close kin to rev-vdW-DF2, so their agreement shows little, and RPBE has no dispersion, so it binds large fragments too weakly. A star marks what is adsorbed. Each fragment is alone in its cell on a clean face, where a film that grows is crowded and rough. Energies are electronic, with no zero-point energy unless they say so. The slab is Ru64, with its lowest 32 atoms held, in a cell of 1.02 nm² by 22.5 Å, with a dipole correction. Its k-mesh is 2×2 shifted for structures and 3×3 shifted for energies, which are extrapolated from a Gaussian smearing of 0.2 eV. Each energy had a search for lower electronic states. rev-vdW-DF2's also tested for a magnet, and the other methods have spin only where it found one. Free molecules and solids were relaxed in rev-vdW-DF2 too, in cells and meshes of their own, and each method has one cutoff for them and the slab. Atoms count as bonded within 1.22 times the sum of their covalent radii plus 0.1 Å, and hollows of different stacking aren't told apart. Wavenumbers are with the slab held still, so by the reduced mass the stretch of a bond to one of its atoms is too low, by up to about half where that atom is much the lighter.", "search": "The learned potential PET-MAD relaxed 56 starts, which were made by docking it at random sites. It then tried 32 changes to the lowest. Another learned potential relaxed 96 more starts. DFT relaxed 4 of the proposed structures.", "known_errors": ["Against 9 binding energies of H, O and small molecules on Ru, Rh and Ir, derived from measurements, the mean absolute error was 0.33 eV (29% of the mean size) in rev-vdW-DF2, 0.49 (43%) in r²SCAN+rVV10, 0.33 (29%) in optB88-vdW and 0.29 (25%) in RPBE. In rev-vdW-DF2, all of them were too strong. RPBE's error is mostly that of NH₃ and two alkanes, which it binds too weakly or not at all. In rev-vdW-DF2, 7 differences between them of over 0.2 eV (0.61 on average) were 25% off, and 100% had the right sign. So rev-vdW-DF2 missed our pass mark (0.2 eV and 25%, with differences under 50% off and 85% right in sign). Trends between faces are barely tested. No measured case had a halogen, a precursor or a large ligand, or was on Mo or a compound.", "A random 75 early fragments were searched again, about three times as hard and from another seed. In rev-vdW-DF2 that found a state over 0.1 eV lower (3% of a mean formation energy) in 6 of them, by at most 0.8 eV. The larger ones among them had had about 50 to 65 starts on PET-MAD, where later ones have 112."], "formation_energy_eV": {"reaction": "3 CH4(g) + H2O(g) → CH2C(CH)O* + 5.5 H2(g)", "rev-vdW-DF2": 2.78, "r²SCAN+rVV10": 3.0, "optB88-vdW": 2.84, "RPBE": 4.3, "range": "1.52 eV, 47% of their mean size (0.22 eV without RPBE)", "signs": "agree"}, "in_rev-vdW-DF2": {"bonded": "C to 3 Ru; C to 1 Ru (×2); O to 1 Ru", "bonds_to_the_slab_Å": {"C1–Ru(s)": [2.02, 2.18, 2.37], "C3–Ru(s)": [2.19], "C4–Ru(s)": [2.27], "O7–Ru(s)": [2.06]}, "own_bonds_Å": {"C1–H2": 1.13, "C1–C3": 1.48, "C3–C4": 1.43, "C4–H5": 1.09, "C4–H6": 1.09, "C3–O7": 1.33}, "bader_charge_e": -0.85, "bader_charges_e": {"C1": -0.42, "H2": 0.04, "C3": 0.61, "C4": -0.15, "H5": 0.05, "H6": 0.05, "O7": -1.03}, "work_function_eV": {"clean": 5.3, "with_it": 5.04}, "d_band_centre_of_the_bonded_atoms_when_clean_eV": -1.46, "largest_move_of_a_slab_atom_Å": 0.16, "wavenumbers_cm-1": "114 135 218 315 363 387 498 562 597 675 714 852 886 942 1009 1184 1279 1413 2701 3005 3096", "poses_and_their_eV_above_it_on_the_structures_mesh": [["C to 3 Ru; C to 1 Ru (×2); O to 1 Ru", 0.0], ["C to 3 Ru; C to 1 Ru (×2); O to 1 Ru", 0.05], ["C to 2 Ru (×2); C to 1 Ru; O to 2 Ru", 0.18], ["C to 2 Ru (×2); C to 1 Ru; O to 2 Ru", 0.22]], "structure_Å": "C1 0.00 0.00 1.50; H2 -0.81 -0.52 2.09; C3 1.37 -0.12 2.05; C4 1.82 -1.45 2.30; H5 2.87 -1.58 2.59; H6 1.12 -2.19 2.71; O7 2.21 0.91 2.05; Ru(s) -1.52 -1.08 0.04; Ru(s) 1.25 -1.14 0.12; Ru(s) -0.19 1.36 0.02; Ru(s) 2.55 1.28 0.05"}, "run_times": ["a search for a fragment's poses with the learned potential PET-MAD (71 atoms): 146 s on 16 vCPUs (AMD EPYC).", "relaxations with a learned potential, and not DFT (71 atoms): 14 s on one shared H100.", "rev-vdW-DF2 relaxation of a slab, 5 runs (64 to 71 atoms): 29 to 88 s each on 16 vCPUs (AMD EPYC).", "rev-vdW-DF2 single point on a slab, with a search for lower electronic states, 3 runs (64 to 71 atoms): 16 to 310 s each on 16 vCPUs (AMD EPYC).", "r²SCAN+rVV10 single point on a slab, with a search for lower electronic states, 2 runs (64 to 71 atoms): 130 to 132 s each on 16 vCPUs (AMD EPYC).", "optB88-vdW single point on a slab, with a search for lower electronic states, 2 runs (64 to 71 atoms): 32 to 53 s each on 16 vCPUs (AMD EPYC).", "RPBE single point on a slab, with a search for lower electronic states, 2 runs (64 to 71 atoms): 24 to 36 s each on 16 vCPUs (AMD EPYC).", "rev-vdW-DF2 force constants of an adsorbate by finite differences in the DFT code, 2 runs (71 atoms): 216 to 352 s each on 16 vCPUs (AMD EPYC)."]}